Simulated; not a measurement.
{"formula": "Ni3PtCu3", "space_group": "P6_3/m", "property": "Bader charges", "method": {"name": "r²SCAN, with Bader's analysis of the density", "program": "our DFT code", "known_error": "In our tests on over 100 crystals, our DFT code's and VASP's mean charges of an element differed by 0.01 e in the median, and by about 0.3 e at most, in perchlorates, where our DFT code's match a calculation with all the electrons."}, "notes": ["A Bader charge is not an oxidation state: in a salt it's usually smaller, and in an alloy it also counts how the atoms share the space.", "Our own script averages the atoms' charges, and gives any maximum of the density on a bond between two like atoms of a non-metal or metalloid to those atoms.", "Electrons between the atoms, as in an electride, count as an atom's unless the density has a maximum there.", "The values leave out spin–orbit coupling.", "The remaining notes are on the crystal's structure and ground state.", "r²SCAN can give a metal moments that are too large, or that the real one lacks, and can choose the wrong order."], "structure": {"cell": {"a": 6.705, "c": 4.208}, "sites": [["Ni", "6h", 0.4819, 0.099, 0.25], ["Pt", "2c", "1/3", "2/3", 0.25], ["Cu", "6h", 0.0419, 0.8101, 0.25]], "relaxed_in": "r²SCAN", "starting_structure": "a calculated one from the Alexandria database"}, "values": {"mean_charges_e": {"Ni": 0.15, "Pt": -0.69, "Cu": 0.08}, "mean_basin_volumes_Å3": {"Ni": 10.6, "Pt": 16.8, "Cu": 11.1}}, "ground_state": {"method": "r²SCAN", "program": "our DFT code", "energy_above_hull_meV_per_atom": 79, "magnetic_order": "ferromagnetic"}, "run_times": {"this_property": ["Our DFT code, r²SCAN single point with Bader charges (14 atoms, 768 k-points, spin-polarised): 1.8 min on 16 vCPUs (Intel Xeon)."]}}